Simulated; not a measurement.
{"material": "a (111) superlattice of rock-salt MgO and ZnO, with 1 and 1 planes of cations in turn, stress-free", "wanted": "its energy against competing phases", "series": ["a (111) superlattice of rock-salt MgO and another oxide, with 1 and 1 planes of cations in turn, stress-free: that oxide changes", "a (hkl) superlattice of rock-salt MgO and ZnO, with 1 and 1 planes of cations in turn, stress-free: the layers' plane changes", "a (111) superlattice of rock-salt MgO and ZnO, stress-free: the number of planes of each changes"], "method": "Plane-wave PAW DFT in VASP 6.6.1 (a patched build, r10), at 0 K and without spin, in a neutral periodic cell, Mg₄Zn₄O₈. It has a cutoff of 600 eV, mostly the GW potentials, a correction for Pulay stress, and 32 k-points, moved a quarter of a step off Γ. The learned potential PET-MAD searched for distortions from 34 shaken starts, and PBEsol relaxed its lowest minimum. Each functional relaxed the atoms and the lattice itself, and went on downhill wherever a vibration at Γ was unstable, alone or with a strain, whose stiffness was taken from the learned potential. So only distortions with this cell's period were tried. Each other phase has its own search and relaxations, in a cell and on a k-mesh of its own. The wurtzite cell had no test of its vibrations in DFT. HSE06's energies are for the r²SCAN+rVV10 structures, as PBEsol's on a fine k-mesh plus the hybrid's change from it on a coarse one.", "definitions": "A formula unit is that of the undoped host, MgO, with its share of any added or missing atoms. Energies have no zero-point or thermal part, and no surfaces. A cell's framework is the bonds of the cations on Mg's sites, up to 1.3 times each one's mean length. The cell counts as its phase while it keeps most of the ideal framework's bonds, gains few others, and keeps roughly its shape, so it may be tilted, distorted, or rebuilt around a dopant. Coordinations are Hoppe's effective ones. Wurtzite includes its flattened form, in which each atom has five bonds. Other compounds of these elements, which weren't tried, may lie lower.", "known_errors": ["Against measurements, where the first method is judged by marks that were set beforehand.", "Whether (Be,Mg)O films grow as rock salt or as wurtzite, in r²SCAN+rVV10, PBEsol, the LDA and HSE06: it's right in 2, 2, 2 and 2 of 2 (mark 100%). That passes.", "No superlattice has a check against measurements.", "No energy of splitting has a check against measurements.", "In four cases, finer k-meshes moved these energies by up to 1.5 meV per formula unit (6% of that difference), and HSE06's by up to 4 meV (1% of that one).", "The learned potential slightly favours polar forms. Of the first 135 cells that were searched again from another seed, two ended lower, by 1 and 4 meV per formula unit. "], "a_formula_unit_could_split_into": {"rock-salt MgO": 0.5, "wurtzite ZnO": 0.5}, "its energy over the compounds into which it could split, in meV per formula unit": {"r²SCAN+rVV10": 73.5, "PBEsol": 105.5, "LDA": 101.4, "HSE06": 128.9, "methods_agree_on_the_sign": "yes"}, "each_phase_in_r²SCAN+rVV10": {"rock-salt": {"space_group": "R-3m", "a_b_c_A": [4.223, 4.223, 4.223], "volume_per_formula_unit_A3": 18.83, "mean_bond_A_and_coordination": {"Mg": [2.091, 6.0], "Zn": [2.133, 6.0]}, "framework's_bonds": {"ideal": 48, "lost": 0, "new": 0}, "largest_shift_from_an_ideal_site_A": 0.04, "HSE06_gap_eV": 4.54}, "rock-salt MgO": {"space_group": "Fm-3m", "a_b_c_A": [4.187, 4.187, 4.187], "volume_per_formula_unit_A3": 18.35, "mean_bond_A_and_coordination": {"Mg": [2.093, 6.0]}, "framework's_bonds": {"ideal": 48, "lost": 0, "new": 0}, "largest_shift_from_an_ideal_site_A": 0.0, "HSE06_gap_eV": 6.66}, "wurtzite ZnO": {"space_group": "P6_3mc", "a_b_c_A": [3.227, 3.229, 5.207], "volume_per_formula_unit_A3": 23.5, "mean_bond_A_and_coordination": {"Zn": [1.969, 4.0]}, "framework's_bonds": {"ideal": 16, "lost": 0, "new": 0}, "largest_shift_from_an_ideal_site_A": 0.03, "HSE06_gap_eV": 2.57}}, "run_times": ["a search with the learned potential PET-MAD, 3 runs (8 to 16 atoms): 26 to 43 s each on 16 vCPUs (AMD EPYC).", "PBEsol relaxation in VASP, 6 runs (8 to 16 atoms): 9 to 112 s each on 16 vCPUs (AMD EPYC, Intel Xeon).", "PBEsol forces on displaced atoms in VASP, 2 runs (16 atoms): 86 to 226 s each on 16 vCPUs (AMD EPYC, Intel Xeon).", "r²SCAN+rVV10 relaxation in VASP, 3 runs (8 to 16 atoms): 81 to 618 s each on 16 vCPUs (AMD EPYC, Intel Xeon).", "PBEsol permittivity and Born charges by perturbation theory in VASP, 3 runs (16 atoms): 111 to 325 s each on 16 vCPUs (AMD EPYC, Intel Xeon).", "r²SCAN+rVV10 forces on displaced atoms in VASP, 3 runs (16 atoms): 383 to 472 s each on 16 vCPUs (AMD EPYC, Intel Xeon).", "r²SCAN+rVV10 forces on a crystal that slides across the grid in VASP (16 atoms): 133 s on 16 vCPUs (Intel Xeon).", "r²SCAN+rVV10 relaxation under constant forces in VASP (16 atoms): 590 s on 16 vCPUs (Intel Xeon).", "r²SCAN+rVV10 levels on a fine mesh in VASP (16 atoms): 165 s on 16 vCPUs (Intel Xeon).", "PBEsol relaxation under constant forces in VASP (16 atoms): 141 s on 16 vCPUs (AMD EPYC).", "PBEsol levels on a fine mesh in VASP, 4 runs (8 to 16 atoms): 38 to 104 s each on 16 vCPUs (AMD EPYC, Intel Xeon).", "LDA relaxation in VASP, 3 runs (8 to 16 atoms): 22 to 173 s each on 16 vCPUs (AMD EPYC, Intel Xeon).", "LDA forces on displaced atoms in VASP, 2 runs (16 atoms): 42 to 256 s each on 16 vCPUs (AMD EPYC).", "LDA permittivity and Born charges by perturbation theory in VASP (16 atoms): 309 s on 16 vCPUs (AMD EPYC).", "LDA relaxation under constant forces in VASP (16 atoms): 73 s on 16 vCPUs (Intel Xeon).", "LDA levels on a fine mesh in VASP (16 atoms): 73 s on 16 vCPUs (AMD EPYC).", "HSE06 single point in VASP, 3 runs (8 to 16 atoms): 93 to 236 s each on 32 vCPUs (AMD EPYC, Intel Xeon).", "dielectric-dependent hybrid single point in VASP (16 atoms): 253 s on 32 vCPUs (AMD EPYC).", "PBEsol levels corrected by G₀W₀ in VASP (4 atoms): 200 s on 32 vCPUs (Intel Xeon)."]}